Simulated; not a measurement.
{"formula": "LiSrTmCl6", "space_group": "P-31c", "property": "electric field gradients and quadrupole couplings", "method": {"name": "r²SCAN+rVV10", "program": "our DFT code", "known_error": "In our tests on 74 crystals, 83 quadrupole couplings of various elements lay typically 10% from the measured ones, and within 25% four times in five, though small ones can be far off."}, "notes": ["The gradients are for atoms at rest. Vzz is the tensor's principal value of largest size. A coupling is the size of eQVzz/h, for the isotope's tabulated quadrupole moment Q (Stone, IAEA, INDC(NDS)-0833, 2021).", "Any hyperfine field from the 4f moments of Tm is left out.", "The remaining notes are on the crystal's structure and ground state.", "Tm is calculated as trivalent, with its 4f electrons held in the core, so their moment and levels are left out. Its PAW file is pslibrary's, regenerated with an added f projector that was set by agreement with VASP.", "Tm's empty 4f level may really lie below the conduction band, and narrow the gap.", "The gap in r²SCAN+rVV10 is usually too narrow, unless a real 4f level lies inside it."], "caution": "Some of these results are doubtful; see the notes after them.", "structure": {"cell": {"a": 6.591, "c": 12.514}, "sites": [["Li", "2c", "1/3", "2/3", 0.25], ["Sr", "2b", 0, 0, 0], ["Tm", "2d", "2/3", "1/3", 0.25], ["Cl", "12i", 0.004, 0.3608, 0.1332]], "relaxed_in": "r²SCAN+rVV10", "starting_structure": "a calculated one from the Alexandria database"}, "values": {"sites": {"Li": {"Vzz_1e21_V_per_m2": -0.014, "asymmetry": 0.0, "isotope": "7Li", "quadrupole_coupling_size_MHz": 0.014, "highest_NQR_line_MHz": 0.007}, "Sr": {"Vzz_1e21_V_per_m2": -0.45, "asymmetry": 0.0, "isotope": "87Sr", "quadrupole_coupling_size_MHz": 3.3, "highest_NQR_line_MHz": 0.549}, "Tm": {"Vzz_1e21_V_per_m2": null}, "Cl": {"Vzz_1e21_V_per_m2": 3.94, "asymmetry": 0.99, "isotope": "35Cl", "quadrupole_coupling_size_MHz": 7.78, "highest_NQR_line_MHz": 4.48}}}, "ground_state": {"method": "r²SCAN+rVV10", "program": "our DFT code", "energy_above_hull_meV_per_atom": 8, "magnetic_order_without_4f_moments": "none"}, "notes_on_the_results": {"notes": ["In 10²¹ V/m², Vzz comes out as +1.2 (asymmetry 0.00) at Tm. That isn't given as a value, since the 4f electrons are frozen as a round shell, which leaves out their own gradient.", "By Löwdin's projections, Cl's p orbital along the axis of Vzz holds 1.79 electrons, and the two across it 1.87 each on average. These counts move charge from anions to cations, so they compare only between sites with like neighbours, and to about 0.03 electron. In our tests an imbalance of under 0.2 electron followed the gradient poorly.", "Where the asymmetry is near 1, Vzz's sign and axis say little."]}, "run_times": {"this_property": ["Our DFT code, r²SCAN+rVV10 single point with electric field gradients (18 atoms, 108 k-points): 14 s on 16 vCPUs (Intel Xeon).", "Our DFT code, r²SCAN+rVV10 single point (18 atoms, 108 k-points): 13 s on 16 vCPUs (Intel Xeon).", "Together these used 7.2 vCPU-minutes."]}}